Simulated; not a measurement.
{"formula": "Y2CoAuC", "space_group": "P4/mmm", "property": "electron–phonon coupling and superconductivity", "method": {"name": "An attempt at harmonic phonons and their coupling to the electrons by linear response in r²SCAN, without spin–orbit coupling, and then at the isotropic Eliashberg equations, with an assumed μ* of 0.13, the conventional value (arXiv:cond-mat/9604124), which we take at the phonons' root mean square energy", "program": "dft", "known_error": "In our tests on 39 superconductors it gave 0.3 to 5.5 times the measured transition temperature, and typically 1.3 times, on 20 its λ was typically 1.5 times the value inferred from experiment, and a few metals that hardly superconduct, or don't, got transitions of up to 12 K."}, "notes": ["Spin–orbit coupling is left out, which may matter with Au.", "The remaining notes are on the crystal's structure and ground state.", "r²SCAN can give a metal moments that are too large, or that the real one lacks, and can choose the wrong order."], "caution": "Some of these results are doubtful; see the notes after them.", "structure": {"cell": {"a": 5.004, "c": 3.631}, "sites": [["Y", "2e", 0, 0.5, 0.5], ["Co", "1a", 0, 0, 0], ["Au", "1c", 0.5, 0.5, 0], ["C", "1b", 0, 0, 0.5]], "relaxed_in": "r²SCAN", "starting_structure": "a calculated one from the Open Quantum Materials Database"}, "values": {"electron_phonon_coupling_lambda": null, "superconducting_temperature_K": null}, "ground_state": {"method": "r²SCAN", "program": "dft", "energy_above_hull_meV_per_atom": 0, "magnetic_order": "antiferromagnetic"}, "notes_on_the_results": {"notes": ["No value is given. The ground state has moments, which a run in PBEsol didn't keep, and this calculation is of the crystal without them.", "The run's numbers follow all the same. They may be far off.", "The DFT code relaxed the crystal again in r²SCAN, where its volume is 0.8% smaller. Linear response gave its harmonic phonons and their coupling to the electrons, on a mesh that stands for a supercell 12 Å wide. The electrons' smearing of 0.4 eV, with which the phonons were calculated, can hide a weak charge-density wave. For the sums over the Fermi surface, the phonons and their coupling were interpolated onto a much denser mesh.", "Coupling: λ = 0.32, with 0.44 states per eV per atom at r²SCAN's Fermi level. The density of states is averaged over much less than 0.1 eV, and a mean over that range differs from it. The phonons that couple have a logarithmic mean of 10.7 meV and a root mean square of 25.0 meV, so λ⟨ω²⟩ = 198 meV². That product goes inversely as the mass of the atoms that move, so it weighs light atoms most, and compares the strength of scattering only between crystals of like masses. The highest phonon is 106.5 meV.", "Phonons under 7.7 meV give half of λ. By wavevector, the 40% of the zone that couples most strongly gives half. The three lowest of the 15 branches give 48%. By the atoms that move, Y gives 0.10, Co gives 0.05, Au gives 0.15 and C gives 0.02.", "Transition: the isotropic Eliashberg equations give none down to 0.1 K with an assumed repulsion of μ* = 0.13, or even 0.10. The anisotropic equations, which let the gap vary over the Fermi surface as it can in a clean crystal, and follow the density of states away from the Fermi level, give 0.10 K.", "The coupling makes the electrons 1 + λ = 1.32 times as heavy, and with that their heat capacity over the temperature is γ = 6.85 mJ/(mol K²) per formula unit. The bands alone give a plasma energy of E = 4.3 eV and a Fermi speed of v = 0.54 × 10⁶ m/s, in the mean over directions. With no isotropic transition, no gap, penetration depth or coherence length is given.", "With an eighth of the points on the mesh for the Fermi surface, λ comes out within 1%. The full mesh's density of states is within 3% of the converged one. The phonons' own mesh wasn't refined."]}, "run_times": {"this_property": ["r²SCAN single point, 2 runs (5 atoms): 9 s (175 k-points) and 9 s (980 k-points) on 4 vCPUs (Intel Xeon).", "r²SCAN relaxation (5 atoms, 432 k-points, 5 steps): 22 s on 4 vCPUs (Intel Xeon).", "r²SCAN DFPT electron–phonon coupling with its ground state, Boltzmann resistivity and Eliashberg equations (5 atoms, 432 k-points, 16-point q-mesh, 5,488-point fine k- and q-mesh): 12 min on 16 vCPUs (Intel Xeon).", "Together these used 3.2 vCPU-hours."]}}